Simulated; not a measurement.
{"film": "amorphous GeS₂", "guest": "Hf", "charge": "0", "method": "Plane-wave PAW DFT in our DFT code, at Γ, in fixed periodic cells with one added atom of the guest. Many starts were proposed by a learned potential, and r²SCAN found every structure here, with a cutoff of 330 eV, coarse grids and a held total spin. Energies are single points at those structures, with a free spin and the program's search for lower electronic states, in r²SCAN, r²SCAN+rVV10 and PBEsol at 570 eV, and in HSE06 and DD-PBE0 at 510 eV. (The cutoffs are smooth, and the program's warnings quote their upper ends, 10% higher.) Another method may prefer another site, spin or path than r²SCAN's. DD-PBE0 is PBE0 with 1/ε∞ of exact exchange, here 0.23. A full shell with a wide gap was tested for a magnetic state only in r²SCAN. There is no spin–orbit coupling, and no thermal or zero-point term. A cell's highest filled and lowest empty Kohn–Sham levels are given where they lie at the guest, shifted for its images, which can put them outside the gap.", "cells": "The film is modelled by 6 periodic cells, with no surface, which were chosen from 10 for a low energy and a wide gap. First a learned NEP potential quenched them from the melt at a median rate of about 0.5 K/ps under 0.3 GPa, and the learned PET-MAD-S 1.6 annealed those. r²SCAN, in an earlier build of our DFT code, then aged each by keeping whichever of over 100 local disturbances lowered it, and r²SCAN+rVV10 relaxed it to zero stress. This record uses 2 of them. ", "check_against_measurements": "This film and charge haven't been checked. In the method's main check, which it missed, singly charged ions' barriers in SiO₂ and As₂Se₃ were about a quarter too low. Six looser comparisons were from 56% too low to 31% too high, and four disputed or doubtful measurements were missed by factors of 2 to 9.", "known_errors": "Cells' barriers scatter by a median 21% of their mean. A missed chain leaves a barrier too high, and a missed site too low. Searched twice as hard from another seed, 11 barriers under 2.8 eV moved by a mean of 7% (37% at worst). Higher ones are usually too high: 11 moved by a mean of 12% (39% at worst), mostly downwards. The RPA, at r²SCAN's structures, differed from 113 full shells' barriers by a mean of 4%, and VASP's r²SCAN from 14 barriers by 1%. In cells four times as large, 9 barriers at charge +1 moved by a mean of 1.4%, and 3 other saddles weren't found again. Real films have rarer and deeper traps, and other defects, than a few small cells do.", "film_alone": {"atoms_in_a_cell": {"Ge": 34, "S": 68}, "density_g_per_cm3": 2.77, "r²SCAN_permittivity_at_Γ_as_a_median_of_three_cells": {"static": 6.29, "optical": 4.33}, "flaws_summed_over_these_cells": {"Ge with 2 bonds": 3, "Ge with 3 bonds": 2}}, "definitions": "A cell's barrier is the highest top on the lowest chain of hops found that takes the guest from its lowest site to a site at least 10 Å away, and counts from the lowest site. The search, in r²SCAN, pulled the guest from the low sites in many directions, ran elastic bands between some of them, converged the saddles that mattered, and relaxed to both sides of each. The other methods were run only at the first site and r²SCAN's one or two highest tops, so they can miss their own highest. It's that atom's own barrier, with no field and no other defect. The charge is the whole cell's, and the barrier has no correction for its images. The film's strain energy is that of its atoms as they stand, with the guest taken away, over the untouched film. Its lasting change compares the last site with the first, each emptied and relaxed. Two of the film's atoms count as bonded up to 0.33 Å over their covalent radii's sum, unless both are Si, Ge, B or P and they share two or more N, O or C neighbours. A bond is listed as broken or made only if their distance also changes by over 0.5 Å, and a metal's contacts with metals, Si or Ge aren't listed.", "this_charge's_mean_energy_over_the_stablest_at_mid-gap_eV": {"r²SCAN": 0.0, "HSE06": 0.0}, "mean_barrier_eV": {"r²SCAN": 2.82, "r²SCAN+rVV10": 2.78, "PBEsol": 2.53, "HSE06": 2.94, "DD-PBE0": 2.94}, "methods_spread_percent_of_r²SCAN's": 15, "methods_agree_on_the_cells'_order": true, "rates": {"about": "log₁₀ of the rate a second of such a move, from each method's mean barrier, with an assumed prefactor of 10¹³ a second, no field, and the film and the charge unchanged. An error of 0.2 eV is 1.5 powers of ten at 400 °C.", "100 °C": {"r²SCAN": -25.1, "r²SCAN+rVV10": -24.5, "PBEsol": -21.2, "HSE06": -26.7, "DD-PBE0": -26.7, "r²SCAN's_slowest_and_fastest_cells": [-29.8, -20.3]}, "400 °C": {"r²SCAN": -8.1, "r²SCAN+rVV10": -7.8, "PBEsol": -5.9, "HSE06": -9.0, "DD-PBE0": -9.0, "r²SCAN's_slowest_and_fastest_cells": [-10.7, -5.5]}}, "by_cell": {"cell 1": {"search": "972 pulls (210 of them drawing together atoms of the film that had lost a bond) and 32 bands met 630 sites and 62 converged saddles, in 59,029 force calls, of which the last 14,863 gained little or nothing.", "barrier_eV": {"r²SCAN": 3.17, "r²SCAN+rVV10": 3.13, "PBEsol": 2.73, "HSE06": 3.31, "DD-PBE0": 3.31}, "r²SCAN": {"lowest_site": {"film's_bonds_changed": {"broken": {"Ge–S": 5, "S–S": 3}, "made": {"Ge–S": 7}}, "neighbours_Å": "S 2.42, S 2.45, S 2.56, S 2.56, S 2.61, S 3.14", "guest's_Bader_charge_e": 2.21, "cell's_moment_μB": 0, "highest_filled_level": {"share_on_the_guest": 0.01}, "film's_strain_energy_eV": 4.68, "atoms_within_3.6_Å_of_the_guest_xyz": "S 0.52 0.49 2.31; S -1.92 -1.51 -0.19; S -1.59 2.00 0.08; S 2.00 -1.59 0.07; S 1.73 1.30 -1.45; Ge -1.34 1.69 2.21; S 0.02 -1.07 -2.96; Ge -2.10 -1.14 -2.36"}, "highest_top": {"distance_from_the_lowest_site_Å": 5.6, "film's_bonds_changed_since_then": {"broken": {"Ge–S": 5}, "made": {"Ge–S": 5}}, "neighbours_Å": "S 2.21, S 2.62, S 2.67, S 2.69, S 2.77, S 2.93, Ge 2.99", "guest's_Bader_charge_e": 2.09, "cell's_moment_μB": 0, "film's_strain_energy_eV": 5.63, "atoms_within_3.6_Å_of_the_guest_xyz": "S -2.05 -0.67 0.47; S 1.25 -2.09 -0.96; S 1.31 -1.42 1.83; S 0.04 0.50 -2.64; S 2.40 1.34 0.34; S -0.35 1.63 2.41; Ge 1.67 0.62 2.40; Ge 3.19 -0.73 -0.23; Ge 0.26 -1.73 -2.95"}, "hops": [{"top_eV": 3.15, "neighbours_at_the_top_Å": "S 2.41, S 2.46, S 2.67, S 2.78, S 2.79, S 2.79, Ge 2.79, S 3.06", "next_site_eV": 0.78, "neighbours_there_Å": "S 2.39, S 2.40, S 2.41, S 2.64, S 2.82", "guest_moves_Å": 3.9, "film's_largest_move_Å": 1.6, "lesser_sites_passed": 1}, {"top_eV": 2.28, "neighbours_at_the_top_Å": "S 2.37, S 2.38, S 2.42, S 2.50", "next_site_eV": 1.11, "neighbours_there_Å": "S 2.38, S 2.38, S 2.39, S 2.45", "guest_moves_Å": 2.8, "film's_largest_move_Å": 4.1, "lesser_sites_passed": 6}, {"top_eV": 2.74, "neighbours_at_the_top_Å": "S 2.35, S 2.41, S 2.51, S 2.52", "next_site_eV": 1.69, "neighbours_there_Å": "S 2.36, S 2.38, S 2.42, S 2.67, S 2.68", "guest_moves_Å": 3.2, "film's_largest_move_Å": 2.5, "lesser_sites_passed": 2}, {"top_eV": 3.17, "neighbours_at_the_top_Å": "S 2.21, S 2.62, S 2.67, S 2.69, S 2.77, S 2.93, Ge 2.99", "next_site_eV": 1.38, "neighbours_there_Å": "S 2.22, S 2.60, S 2.65, S 2.66, S 2.83, S 3.01, S 3.19, Ge 3.30", "guest_moves_Å": 3.2, "film's_largest_move_Å": 2.3, "lesser_sites_passed": 3}, {"top_eV": 2.49, "top_is": "the highest point of a pull or a band, as no saddle converged", "neighbours_at_the_top_Å": "S 2.27, S 2.45, S 2.52, S 2.55, S 3.10", "next_site_eV": 1.16, "neighbours_there_Å": "S 2.20, S 2.48, S 2.56, S 2.65, S 2.67", "guest_moves_Å": 3.5, "film's_largest_move_Å": 5.5, "lesser_sites_passed": 1}, {"top_eV": 2.63, "neighbours_at_the_top_Å": "S 2.40, S 2.47, S 2.48, S 2.51, S 2.58", "next_site_eV": 1.21, "neighbours_there_Å": "S 2.36, S 2.50, S 2.57, S 2.63, S 2.76, S 2.83, S 3.00, Ge 3.08", "guest_moves_Å": 2.9, "film's_largest_move_Å": 3.3, "lesser_sites_passed": 5}], "film's_bonds_changed_at_the_end": {"broken": {"Ge–S": 10}, "made": {"Ge–S": 10}}, "lasting_change_in_the_film_eV": 0.98}}, "cell 2": {"search": "492 pulls (197 of them drawing together atoms of the film that had lost a bond) and 19 bands met 385 sites and 27 converged saddles, in 27,971 force calls, of which the last 4,220 gained little or nothing.", "barrier_eV": {"r²SCAN": 2.46, "r²SCAN+rVV10": 2.42, "PBEsol": 2.33, "HSE06": 2.57, "DD-PBE0": 2.56}, "r²SCAN": {"lowest_site": {"film's_bonds_changed": {"broken": {"Ge–S": 2, "Ge–Ge": 1}, "made": {"Ge–Ge": 1, "Ge–S": 1}}, "neighbours_Å": "S 2.38, S 2.44, S 2.56, S 2.65, S 2.69, S 2.71, Ge 2.96", "guest's_Bader_charge_e": 2.2, "cell's_moment_μB": 0, "film's_strain_energy_eV": 5.77, "atoms_within_3.6_Å_of_the_guest_xyz": "S 1.21 0.41 -2.01; S 0.53 2.20 0.92; S -2.55 0.22 0.00; S 2.14 -1.40 0.66; S -0.52 -2.56 -0.63; S -0.68 -0.79 2.50; Ge 2.08 2.01 -0.66; Ge 0.39 -2.85 1.66"}, "highest_top": {"distance_from_the_lowest_site_Å": 7.5, "film's_bonds_changed_since_then": {"broken": {"Ge–Ge": 1, "Ge–S": 2}, "made": {"Ge–S": 4}}, "neighbours_Å": "S 2.43, S 2.46, S 2.58, S 2.60, S 2.72, S 2.88, Ge 2.90", "guest's_Bader_charge_e": 2.19, "cell's_moment_μB": 0, "lowest_empty_level": {"share_on_the_guest": 0.2}, "film's_strain_energy_eV": 6.84, "atoms_within_3.6_Å_of_the_guest_xyz": "S -0.50 -2.11 -1.11; S 2.01 -0.90 1.10; S -0.22 0.64 2.49; S -1.46 0.65 -2.05; S 1.86 0.42 -1.94; S 0.41 2.85 -0.18; Ge 0.24 -0.88 -2.75; Ge 0.76 -1.58 3.07; Ge -0.89 2.80 -2.05"}, "hops": [{"top_eV": 2.37, "neighbours_at_the_top_Å": "S 2.29, S 2.43, S 2.47, S 2.57", "next_site_eV": 0.74, "neighbours_there_Å": "S 2.35, S 2.49, S 2.56, S 2.66, S 2.72, S 2.79", "guest_moves_Å": 6.5, "film's_largest_move_Å": 4.1, "lesser_sites_passed": 12}, {"top_eV": 1.38, "neighbours_at_the_top_Å": "S 2.37, S 2.48, S 2.57, S 2.68, S 2.77, S 2.78", "next_site_eV": 0.65, "neighbours_there_Å": "S 2.36, S 2.42, S 2.57, S 2.69, S 2.70, S 2.91", "guest_moves_Å": 0.2, "film's_largest_move_Å": 3.3, "lesser_sites_passed": 1}, {"top_eV": 2.46, "top_is": "the highest point of a pull or a band, as no saddle converged", "neighbours_at_the_top_Å": "S 2.43, S 2.46, S 2.58, S 2.60, S 2.72, S 2.88, Ge 2.90", "next_site_eV": 1.34, "neighbours_there_Å": "S 2.37, S 2.52, S 2.56, S 2.60, S 2.68, S 2.79", "guest_moves_Å": 3.0, "film's_largest_move_Å": 2.2}, {"top_eV": 1.95, "neighbours_at_the_top_Å": "S 2.37, S 2.46, S 2.50, S 2.53, S 2.81", "next_site_eV": 1.11, "neighbours_there_Å": "S 2.46, S 2.46, S 2.50, S 2.53, S 2.77, S 2.93", "guest_moves_Å": 1.1, "film's_largest_move_Å": 2.4}, {"top_eV": 2.16, "top_is": "the highest point of a pull or a band, as no saddle converged", "neighbours_at_the_top_Å": "S 2.37, S 2.43, S 2.44, S 2.76, S 2.77", "next_site_eV": 1.06, "neighbours_there_Å": "S 2.39, S 2.46, S 2.47, S 2.47, S 2.75", "guest_moves_Å": 0.6, "film's_largest_move_Å": 0.9, "lesser_sites_passed": 2}, {"top_eV": 1.68, "neighbours_at_the_top_Å": "S 2.39, S 2.41, S 2.48, S 2.63, S 2.80, S 3.23", "next_site_eV": 1.52, "neighbours_there_Å": "S 2.38, S 2.41, S 2.48, S 2.59, S 2.62", "guest_moves_Å": 1.4, "film's_largest_move_Å": 1.9}], "film's_bonds_changed_at_the_end": {"broken": {"Ge–S": 5, "Ge–Ge": 1}, "made": {"Ge–S": 3}}, "lasting_change_in_the_film_eV": -0.34}}}, "doubts": ["Some of these results are doubtful; see the notes after them."], "notes_on_the_results": {"doubts": ["At the lowest site in cell 1, the guest binds to or undoes a flaw of the cell's own (Ge with 2 bonds), which may hold some of the charge, and may be rarer in a real film.", "In cell 1 the guest leaves the film damaged, so a lower way probably exists, which may be a collective one.", "The highest top in cell 2 is the highest point of a pull or a band, as no saddle converged, so it's rough.", "In cell 2 the guest leaves the film damaged, so a lower way probably exists, which may be a collective one."]}, "run_times": ["further relaxations at one charge, in r²SCAN at the searches' cutoff, in our DFT code, 2 runs (103 atoms): 116 to 125 s each on one H100.", "a stretch of the search for hops, in r²SCAN at the searches' cutoff, in our DFT code, 6 runs (103 atoms): 427 to 4,219 s each on one H100.", "searches for saddles and their ends with a learned potential, and not DFT, 4 runs (103 atoms): 718 to 980 s each on one shared H100.", "single points in r²SCAN, with the search for lower states, in our DFT code, 8 runs (102 to 103 atoms): 336 to 2,650 s each on 8 vCPUs (AMD EPYC 9755).", "single points in r²SCAN, then r²SCAN+rVV10, then PBEsol, with the search for lower states, in our DFT code, 6 runs (103 atoms): 322 to 1,168 s each on 8 vCPUs (AMD EPYC 9755).", "single points in HSE06, then DD-PBE0, with the search for lower states, in our DFT code, 6 runs (103 atoms): 38 to 49 s each on one H100.", "relaxations of the film with the guest taken out, in r²SCAN at the searches' cutoff, in our DFT code, 2 runs (102 atoms): 925 to 1,133 s each on 4 vCPUs (AMD EPYC 9755).", "bands that could complete a lower chain, in r²SCAN at the searches' cutoff, in our DFT code (103 atoms): 75 s on one H100."]}